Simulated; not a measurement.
{"formula": "SrS2O7", "space_group": "P-1", "property": "lattice thermal conductivity", "of": {"temperature_K": 600}, "method": {"name": "the phonons' Boltzmann equation with three-phonon, four-phonon and isotope scattering, and wave-like tunnelling between branches, on forces from r²SCAN", "program": "The DFT code, phono3py 4.13 and FourPhonon 1.3, with our own scripts for the force constants", "known_error": "In our tests near 300 K, some in PBEsol, crystals that were too anharmonic for this method or had imaginary modes came out at 0.3 to 4 times the measured value."}, "notes": ["The crystal is taken as perfectly ordered, and any mixing of its elements on one kind of site, as in a solid solution, would usually lower the conductivity, and greatly if their masses differ widely.", "An element's sites are numbered in the order in which the structure lists them.", "Wavevectors q are in the reciprocal axes of the conventional cell.", "The remaining notes are on the crystal's structure and ground state.", "The gap in r²SCAN is typically 20 to 30% too narrow, by our tests."], "caution": "Some of these results are doubtful; see the notes after them.", "values": {"conductivity_W_per_m_K": null}, "structure": {"cell": {"a": 5.542, "b": 7.751, "c": 9.45, "alpha": 93.94, "beta": 97.18, "gamma": 109.27}, "sites": [["Sr", "1a", 0, 0, 0], ["Sr", "1h", 0.5, 0.5, 0.5], ["S", "2i", 0.0018, 0.6485, 0.2661], ["S", "2i", 0.3262, 0.7289, 0.8148], ["O", "2i", 0.0764, 0.7949, 0.1769], ["O", "2i", 0.1439, 0.3187, 0.6245], ["O", "2i", 0.122, 0.8065, 0.8165], ["O", "2i", 0.2072, 0.5814, 0.3176], ["O", "2i", 0.2034, 0.5169, 0.8519], ["O", "2i", 0.407, 0.7169, 0.6756], ["O", "2i", 0.4637, 0.1958, 0.0665]], "relaxed_in": "r²SCAN", "starting_structure": "a guess, made by putting other elements into another crystal's structure, and relaxing or resizing it with learned potentials"}, "ground_state": {"method": "r²SCAN", "program": "dft", "energy_above_hull_meV_per_atom": 16, "magnetic_order": "none"}, "notes_on_the_results": {"notes": ["The conductivity isn't settled, since at 600 K the calculated widths of its phonons are on average 52.1% of their frequencies, counting none as over 100%, and we trust this perturbation theory only up to 8%. Without four-phonon scattering, whose calculated rates are unsure once they are so high, the mean width would be 10.2%. The fitted force constants give no imaginary phonon.", "The solution itself came to 2.77 W/(m K), as a mean over directions. That and the figures below may be far off, and count as no values. In our tests, crystals that were too anharmonic mostly came out at 0.4 to 0.9 times their measured conductivities, but CuI at 4 times. The force constants were fitted to the forces in 142 randomly displaced supercells, with Born charges found by perturbation theory with r²SCAN.", "By direction, the solution came to 3.44 W/(m K) along a, 2.18 along b and 3.18 along c, and its principal values are 1.64, 3.09 and 3.58. The lowest lies 13° from the normal to a and c.", "The heat capacity is 1.86 MJ/(m³ K). In displacements as large as classical thermal motion's, the cubic forces are 18% of the harmonic ones. The strongest bonds set that figure, which says little of a loosely held atom. Over all the modes, most of which carry little heat, the phonons' widths are on average 52.1% of their frequencies, and would be 10.2% without four-phonon scattering. Four-phonon collisions make 74% of the scattering of those that carry the heat.", "Half of the heat is carried by phonons below 563 cm⁻¹, and nine tenths below 771, in a spectrum that reaches 1345 and whose widest gap runs from 807 to 1063. Half is carried by free paths of over 0.21 nm, in modes that hold 2.5% of the heat capacity. Half is carried by phonons that are faster than 1.6 km/s, and half by those that live longer than 0.11 ps. These medians follow whichever modes still carry the heat, so more scattering can raise them. Those figures are of the mean over directions. In the worst one, half of the heat is carried by modes that hold 1.0% of the heat capacity, and the carriers' velocities have a median component that way of 1.3 km/s, and their lifetimes a median of 0.20 ps. In the best, those are 1.6%, 1.2 km/s and 0.09 ps.", "By frequency, in steps of 100 cm⁻¹ from zero, the shares of the heat are 26, 14, 6, 1, 0, 33, 1 and 14%, with 4% above 800. By branch, counted from the lowest at each wavevector, the first 6 carry 7, 9, 3, 1, 1 and 0%, and the other 54 together 78%.", "These are the 8 modes with the largest shares of the heat on this mesh of 315 wavevectors, each with its number of equivalent wavevectors, its frequency, speed and lifetime, and their joint share: branch 2 at q = (1/9, 0, 0), ×2, 16 cm⁻¹, 3.4 km/s, 0.40 ps, 2.4%; branch 40 at q = (0, 1/7, −1/5), ×2, 575 cm⁻¹, 4.5 km/s, 0.34 ps, 1.9%; branch 48 at q = (1/9, 0, 0), ×2, 766 cm⁻¹, 8.4 km/s, 0.08 ps, 1.3%; branch 40 at q = (1/9, 0, 0), ×2, 578 cm⁻¹, 3.6 km/s, 0.38 ps, 1.3%; branch 1 at q = (0, 1/7, 0), ×2, 4 cm⁻¹, 1.5 km/s, 1.2 ps, 1.2%; branch 1 at q = (0, 1/7, 1/5), ×2, 11 cm⁻¹, 1.9 km/s, 0.65 ps, 1.0%; branch 48 at q = (1/9, 1/7, 0), ×2, 800 cm⁻¹, 4.8 km/s, 0.16 ps, 0.9%; branch 40 at q = (0, 0, 1/5), ×2, 567 cm⁻¹, 3.8 km/s, 0.22 ps, 0.9%. The modes nearest Γ also stand for the longer waves that the mesh misses, so their shares, and those of the lowest frequencies, depend on the mesh. The four-phonon rates are sampled at random, so the lifetime and share of a mode that is scattered mostly that way can be far off.", "It would be 8% higher without four-phonon scattering, the same with one isotope of each element, and the same by relaxation times, which treat every collision as resisting the flow. Tunnelling between modes gives 99% of it, or 2.7 W/(m K), which is left out of the shares of the heat above. In grains of 100 nm, whose walls scatter every phonon, it is 2.77 W/(m K), or 100% as much. That includes 2.7 W/(m K) of tunnelling, which was calculated again with the walls' scattering added to the modes' widths. Of the heat in those grains, tunnelling aside, half is carried below 563 cm⁻¹ and nine tenths below 771, and the lowest three branches carry 20%. With tunnelling, the conductivity within such a grain is 3.44 W/(m K) along a, 2.18 along b and 3.18 along c. Tunnelling isn't calculated again for the mean values without four-phonon scattering and with one isotope of each element, but is held at 2.7 W/(m K).", "By the fitted force constants, the lowest optical mode at Γ is 29 cm⁻¹, with 47% of its kinetic energy on O (12% on O7 and 12% on O3), 37% on Sr (28% on Sr2) and 16% on S; and the lowest mode of the waves that double the cell, at q = (1/2, 0, 1/2), is 3 cm⁻¹, with 46% of its kinetic energy on O (12% on O1 and 11% on O4), 38% on Sr (20% on Sr2 and 18% on Sr1) and 16% on S (10% on S1). Under 40 cm⁻¹ the fit can be off by tens of cm⁻¹, and can hide a weak instability. A mode can be low because its atoms are heavy, so these shares needn't show which atom is held most loosely.", "At 600 K its phonons are strongly damped. Heat then also shifts their frequencies, which is left out, and can change the value by a third or more. The widths and the four-phonon share may be too high, and the conductivity too low, since the crystal has stiff bonds, with phonons up to 1345 cm⁻¹, and where such bonds swing, as in a molecular ion, this method can overstate four-phonon scattering.", "In its harmonic spectrum, by frozen waves, a mode at Γ or on the zone's boundary is too soft, beside the calculation's noise, to be sure of its frequency or that it's real."]}, "run_times": {"this_property": ["Drawing of randomly displaced supercells: 2 s on 4 vCPUs (AMD EPYC).", "r²SCAN single point, 146 runs: from 7 s (60 atoms, 4 k-points) to 26 s (100 atoms, 6 k-points) on 16 vCPUs, summing to 34 min.", "r²SCAN DFPT permittivity and Born charges with their ground state (20 atoms, 24 k-points, further k-points of its own for the field's response): 16 s on 16 vCPUs (AMD EPYC).", "phono3py and FourPhonon, phonon Boltzmann transport with three-phonon scattering and randomly sampled four-phonon processes, after a fit of force constants to given forces (20 atoms, 315 three-phonon q-points): 14 min on 16 vCPUs (Intel Xeon).", "Together these used 13 vCPU-hours."]}}